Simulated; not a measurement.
{"formula": "Ca2SiO4", "space_group": "Pnma", "property": "Raman spectrum", "method": {"name": "harmonic modes at Γ, from force constants, Born charges and Raman tensors by perturbation theory in r²SCAN, with Placzek's formula for a powder's areas at 532 nm and 300 K, off resonance", "program": "The DFT code, with our own scripts for the modes, their symmetries and their areas", "known_error": "In our tests on 40 insulators, half of 110 measured Raman lines were met within 1.4%, and nine in ten within 7%; the line of largest area was the one that is measured strongest in 8 of 10 crystals (whose spectra we took from memory), and no efficiency was set against a measured one."}, "notes": ["Strongest means of largest area. Widths aren't calculated, and a narrow line may stand taller.", "The remaining notes are on the crystal's structure and ground state.", "The gap in r²SCAN is typically 20 to 30% too narrow, by our tests."], "structure": {"cell": {"a": 11.206, "b": 6.748, "c": 5.075}, "sites": [["Ca", "4a", 0, 0, 0], ["Ca", "4c", 0.2193, 0.25, 0.4903], ["Si", "4c", 0.4036, 0.25, 0.9272], ["O", "4c", 0.0391, 0.25, 0.7028], ["O", "4c", 0.4073, 0.25, 0.2475], ["O", "8d", 0.1623, 0.5555, 0.297]], "relaxed_in": "r²SCAN", "starting_structure": "a measured one from the Crystallography Open Database"}, "values": {"lines_allowed_by_symmetry": 36, "strongest_line_cm-1": 811, "strongest_line_percent_of_area": 34, "strongest_line_efficiency_1e-9_per_cm_per_sr": 27, "total_efficiency_1e-9_per_cm_per_sr": 80, "lines": [{"frequency_cm-1": 131, "symmetry": "B3g", "area_percent_of_strongest": 2, "kinetic_energy_and_motion": "Ca 65%, O 26%"}, {"frequency_cm-1": 149, "symmetry": "Ag", "area_percent_of_strongest": 1, "kinetic_energy_and_motion": "Ca 64%, O 27%"}, {"frequency_cm-1": 175, "symmetry": "B2g", "area_percent_of_strongest": 8, "kinetic_energy_and_motion": "Ca 56%, O 25%, Si 19%"}, {"frequency_cm-1": 180, "symmetry": "Ag", "area_percent_of_strongest": 9, "kinetic_energy_and_motion": "O 39%, Ca 34%, Si 27%; shifts SiO₄ groups"}, {"frequency_cm-1": 189, "symmetry": "B1g", "area_percent_of_strongest": 3, "kinetic_energy_and_motion": "Ca 48%, O 35%, Si 17%"}, {"frequency_cm-1": 204, "symmetry": "B2g", "area_percent_of_strongest": "<1", "kinetic_energy_and_motion": "O 43%, Ca 41%, Si 15%"}, {"frequency_cm-1": 239, "symmetry": "B3g", "area_percent_of_strongest": "<1", "kinetic_energy_and_motion": "O 89%; turns SiO₄ groups"}, {"frequency_cm-1": 242, "symmetry": "B1g", "area_percent_of_strongest": 2, "kinetic_energy_and_motion": "O 55%, Ca 38%"}, {"frequency_cm-1": 250, "symmetry": "Ag", "area_percent_of_strongest": 14, "kinetic_energy_and_motion": "O 43%, Ca 41%, Si 16%; shifts SiO₄ groups"}, {"frequency_cm-1": 258, "symmetry": "B3g", "area_percent_of_strongest": 4, "kinetic_energy_and_motion": "O 48%, Si 31%, Ca 21%; shifts SiO₄ groups"}, {"frequency_cm-1": 266, "symmetry": "Ag", "area_percent_of_strongest": 14, "kinetic_energy_and_motion": "O 51%, Ca 42%"}, {"frequency_cm-1": 267, "symmetry": "B1g", "area_percent_of_strongest": "<1", "kinetic_energy_and_motion": "O 81%, Si 19%; turns SiO₄ groups"}, {"frequency_cm-1": 270, "symmetry": "B2g", "area_percent_of_strongest": "<1", "kinetic_energy_and_motion": "O 62%, Si 20%, Ca 18%; shifts SiO₄ groups"}, {"frequency_cm-1": 302, "symmetry": "B2g", "area_percent_of_strongest": 7, "kinetic_energy_and_motion": "O 84%; turns SiO₄ groups"}, {"frequency_cm-1": 302, "symmetry": "Ag", "area_percent_of_strongest": 2, "kinetic_energy_and_motion": "O 79%"}, {"frequency_cm-1": 306, "symmetry": "B1g", "area_percent_of_strongest": 20, "kinetic_energy_and_motion": "O 89%; turns SiO₄ groups"}, {"frequency_cm-1": 310, "symmetry": "B3g", "area_percent_of_strongest": 2, "kinetic_energy_and_motion": "O 97%; turns SiO₄ groups"}, {"frequency_cm-1": 312, "symmetry": "B2g", "area_percent_of_strongest": "<1", "kinetic_energy_and_motion": "Ca 66%, O 21%"}, {"frequency_cm-1": 392, "symmetry": "B1g", "area_percent_of_strongest": 1, "kinetic_energy_and_motion": "O 100%; bends SiO₄ groups"}, {"frequency_cm-1": 397, "symmetry": "B3g", "area_percent_of_strongest": 17, "kinetic_energy_and_motion": "O 98%; bends SiO₄ groups"}, {"frequency_cm-1": 403, "symmetry": "Ag", "area_percent_of_strongest": 15, "kinetic_energy_and_motion": "O 95%; bends SiO₄ groups"}, {"frequency_cm-1": 410, "symmetry": "B2g", "area_percent_of_strongest": 13, "kinetic_energy_and_motion": "O 96%; bends SiO₄ groups"}, {"frequency_cm-1": 519, "symmetry": "Ag", "area_percent_of_strongest": 3, "kinetic_energy_and_motion": "O 82%, Si 18%; bends SiO₄ groups"}, {"frequency_cm-1": 549, "symmetry": "B2g", "area_percent_of_strongest": "<1", "kinetic_energy_and_motion": "O 85%; bends SiO₄ groups"}, {"frequency_cm-1": 550, "symmetry": "B3g", "area_percent_of_strongest": "<1", "kinetic_energy_and_motion": "O 87%; bends SiO₄ groups"}, {"frequency_cm-1": 552, "symmetry": "B1g", "area_percent_of_strongest": 1, "kinetic_energy_and_motion": "O 88%; bends SiO₄ groups"}, {"frequency_cm-1": 561, "symmetry": "Ag", "area_percent_of_strongest": 3, "kinetic_energy_and_motion": "O 76%, Si 24%; bends SiO₄ groups"}, {"frequency_cm-1": 574, "symmetry": "B2g", "area_percent_of_strongest": "<1", "kinetic_energy_and_motion": "O 75%, Si 22%; bends SiO₄ groups"}, {"frequency_cm-1": 811, "symmetry": "Ag", "area_percent_of_strongest": 100, "kinetic_energy_and_motion": "O 94%; stretches Si–O"}, {"frequency_cm-1": 821, "symmetry": "B2g", "area_percent_of_strongest": "<1", "kinetic_energy_and_motion": "O 95%; stretches Si–O"}, {"frequency_cm-1": 839, "symmetry": "Ag", "area_percent_of_strongest": 36, "kinetic_energy_and_motion": "O 61%, Si 39%; stretches Si–O antisymmetrically"}, {"frequency_cm-1": 845, "symmetry": "B2g", "area_percent_of_strongest": "<1", "kinetic_energy_and_motion": "O 59%, Si 41%; stretches Si–O antisymmetrically"}, {"frequency_cm-1": 860, "symmetry": "B3g", "area_percent_of_strongest": "<1", "kinetic_energy_and_motion": "O 54%, Si 46%; stretches Si–O antisymmetrically"}, {"frequency_cm-1": 885, "symmetry": "B1g", "area_percent_of_strongest": 7, "kinetic_energy_and_motion": "O 53%, Si 47%; stretches Si–O antisymmetrically"}, {"frequency_cm-1": 926, "symmetry": "Ag", "area_percent_of_strongest": 12, "kinetic_energy_and_motion": "O 54%, Si 46%; stretches Si–O antisymmetrically"}, {"frequency_cm-1": 935, "symmetry": "B2g", "area_percent_of_strongest": "<1", "kinetic_energy_and_motion": "O 55%, Si 45%; stretches Si–O antisymmetrically"}], "optical_modes_by_where_symmetry_allows_them": {"Raman": "11Ag + 7B1g + 11B2g + 7B3g", "infrared": "13B1u + 9B2u + 13B3u", "neither Raman nor infrared": "10Au"}, "mean_electronic_permittivity": 2.82}, "ground_state": {"method": "r²SCAN", "program": "dft", "energy_above_hull_meV_per_atom": 0, "magnetic_order": "none"}, "notes_on_the_results": {"notes": ["A separate calculation of its harmonic spectrum, by frozen waves, found no imaginary mode at its own wavevectors."]}, "run_times": {"this_property": ["r²SCAN DFPT Γ-point phonons, permittivity and Born charges with their ground state (28 atoms, 24 k-points, further k-points of its own for the field's response): 63 s on 16 vCPUs (AMD EPYC).", "r²SCAN DFPT Raman tensors and χ⁽²⁾ with their ground state (28 atoms, 18 k-points, 40-point k-mesh for the density and further k-points of its own for the field's response): 66 s on 16 vCPUs (AMD EPYC).", "Together these used 34 vCPU-minutes."]}}